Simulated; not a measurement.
{"formula": "YNbSi", "space_group": "I4/mmm", "property": "a calculation that gave no result", "of": {"calculation": "magnetocrystalline anisotropy", "settings": {"functional": "r2SCAN", "self-consistent": false}}, "method": {"name": "magnetocrystalline anisotropy, for the crystal as relaxed in r²SCAN", "program": "dft"}, "notes": ["The remaining notes are on the crystal's structure and ground state.", "r²SCAN can give a metal moments that are too large, or that the real one lacks, and can choose the wrong order."], "structure": {"cell": {"a": 3.977, "c": 15.709}, "sites": [["Y", "4e", 0, 0, 0.176], ["Nb", "4c", 0, 0.5, 0], ["Si", "4e", 0, 0, 0.3782]], "relaxed_in": "r²SCAN", "starting_structure": "a calculated one from the Alexandria database"}, "ground_state": {"method": "r²SCAN", "program": "dft", "energy_above_hull_meV_per_atom": 39, "magnetic_order": "antiferromagnetic"}, "notes_on_the_results": {"notes": ["The anisotropy is not settled, since the spins' response to spin–orbit coupling could not be solved.", "The remaining notes are on the crystal's structure and ground state.", "The crystal lies 39 meV per atom above another structure of this formula, one from OQMD in space group P4/nmm."]}, "run_times": {"this_calculation": ["r²SCAN single point with force-theorem magnetic anisotropy, stopped by an error (12 atoms, 200 k-points, spin-polarised): 22 s on 16 vCPUs (AMD EPYC)."]}}